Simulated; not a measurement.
{"formula": "BaCa2MgSe4", "space_group": "Cmcm", "property": "relaxed structure and formation energy", "method": {"name": "r²SCAN+rVV10", "program": "dft", "known_error": "On compounds with a large volume per atom in our tests, it missed measured formation enthalpies by 0.06 eV per atom and volumes by 1.7% on average. Its competing phases and elements may have used one too. Put on one zero, their energies agreed within 0.13 meV per atom in nine of ten, but about one magnetic run in fifty ended in another state."}, "notes": ["A learned potential took the relaxation's first steps, and DFT finished it. No distortion of lower symmetry was looked for, except any that an order of spins or orbitals brings, so the crystal may be unstable against one.", "The hull is built from a list of measured and predicted phases of these elements, in the same method. Most of those were relaxed by a learned potential and then loosely by DFT, which in a few left the potential's cell as it was.", "A label such as Se1 counts that element's sites, in the structure's order.", "The formation energy is relative to bcc Ba, fcc Ca, hcp Mg and trigonal Se.", "Our list of phases has no other structure of this formula, so none was compared.", "The gap in r²SCAN+rVV10 is typically 20 to 30% too narrow, by our tests."], "structure": {"cell": {"a": 4.264, "b": 14.36, "c": 14.544}, "sites": [["Ba", "4c", 0, 0.1194, 0.25], ["Ca", "8f", 0, 0.3714, 0.0494], ["Mg", "4c", 0, 0.8474, 0.25], ["Se", "4a", 0, 0, 0], ["Se", "4c", 0, 0.4451, 0.25], ["Se", "8f", 0, 0.2627, 0.6169]], "relaxed_in": "r²SCAN+rVV10", "before_relaxation": {"source": "a calculated one from the Alexandria database", "space_group": "Cmcm", "cell": {"a": 4.306, "b": 14.525, "c": 14.713}, "sites": [["Ba", "4c", 0, 0.1209, 0.25], ["Ca", "8f", 0, 0.372, 0.0492], ["Mg", "4c", 0, 0.8483, 0.25], ["Se", "4a", 0, 0, 0], ["Se", "4c", 0, 0.4461, 0.25], ["Se", "8f", 0, 0.2619, 0.617]]}}, "values": {"formation_energy_eV_per_atom": -2.091, "energy_above_hull_meV_per_atom": 48, "cohesive_energy_eV_per_atom": 4.5, "band_gap_eV": 2.3, "gap_is_direct": false, "least_direct_gap_eV": 2.54, "density_g_per_cm3": 4.16, "volume_Å3_per_atom": 27.83, "magnetic_order": "none", "dimensions_of_bonding": 3, "is_polar": false, "nearest_neighbours_Å": {"Mg–Se": 2.5, "Ca–Se": 2.88, "Ba–Se": 3.29}, "neighbours": {"Ba": "8 Se (2 at 3.29, 4 at 3.34 and 2 at 4.02 Å) and 3 Mg at 3.91 Å [1 more Se at 4.68 Å]", "Ca": "6 Se at 2.88 to 3.10 Å [CaSe₆ octahedron, angles 85 to 98°]", "Mg": "4 Se (2 at 2.50 and 2 at 2.55 Å) [MgSe₄ tetrahedron, angles 101 to 113°]", "Se1": "4 Ca at 2.91 Å and 2 Ba at 4.02 Å", "Se2": "2 Mg at 2.55 Å (113° apart), 2 Ca at 3.10 Å and 2 Ba at 3.29 Å", "Se3": "1 Mg at 2.50 Å, 3 Ca (1 at 2.88 and 2 at 3.04 Å) and 2 Ba at 3.34 Å"}, "shortest_distances_of_other_pairs_Å": {"Ca–Mg": 3.63, "Ca–Ca": 3.96}, "lowest_mixture_of_other_formulas": [{"formula": "CaSe", "space_group": "Fm-3m", "share_of_atoms": 0.5, "formation_energy_eV_per_atom": -2.337, "structure_is_from": "the Materials Project"}, {"formula": "Ba2MgSe3", "space_group": "Pnma", "share_of_atoms": 0.375, "formation_energy_eV_per_atom": -2.096, "structure_is_by_analogy": true}, {"formula": "MgSe", "space_group": "Fm-3m", "share_of_atoms": 0.125, "formation_energy_eV_per_atom": -1.473, "structure_is_from": "the Materials Project"}], "energy_above_that_mixture_meV_per_atom": 48}, "notes_on_the_results": {"notes": ["Through its 8 Se, Ba shares faces with 2 Ba, edges with 10 Ca and 3 Mg, and corners with 2 Ba, 4 Ca and 2 Mg. Through its 6 Se, Ca shares edges with 5 Ba, 5 Ca and 2 Mg, and corners with 2 Ba, 3 Ca (Ca–Se–Ca 140 to 180°) and 1 Mg. Through its 4 Se, Mg shares edges with 3 Ba and 4 Ca, and corners with 2 Ba, 2 Ca and 2 Mg (Mg–Se–Mg 113°).", "No moments survive from a start with parallel spins.", "The band gap is indirect, from Γ to the zone-boundary point k = (0, 1, 0). The least direct gap lies at the zone-boundary point k = (0, 1, 0). Here k is in the reciprocal axes of the conventional cell."]}, "run_times": {"relaxation_and_ground_state": ["The learned potential PET-MAD, first guess at the structure, which DFT may not use (16 atoms): 14 s on 4 vCPUs (AMD EPYC).", "r²SCAN+rVV10 single point (16 atoms, 24 k-points, spin-polarised): 36 s on 4 vCPUs (AMD EPYC).", "r²SCAN+rVV10 single point (16 atoms, 96 k-points): 11 s on 16 vCPUs (AMD EPYC).", "r²SCAN+rVV10 relaxation (16 atoms, 24 k-points, 5 steps): 11 s on 16 vCPUs (AMD EPYC).", "r²SCAN+rVV10 single point with band energies (16 atoms, 24 k-points, bands at 60 k-points): 17 s on 16 vCPUs (AMD EPYC).", "r²SCAN+rVV10 single point with band energies (16 atoms, 24 k-points, bands at 10 k-points): 21 s on 4 vCPUs (AMD EPYC).", "Together these used 15 vCPU-minutes."]}}